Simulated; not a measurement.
{"formula": "LiInF4", "space_group": "Pbcn", "property": "relaxed structure and formation energy", "method": {"name": "r²SCAN", "program": "dft", "known_error": "On oxides and halides in our tests, it missed measured formation enthalpies by 0.07 eV per atom and volumes by 1% on average. Its competing phases and elements may have used one too. Put on one zero, their energies agreed within 0.13 meV per atom in nine of ten, but about one magnetic run in fifty ended in another state."}, "notes": ["A learned potential took the relaxation's first steps, and DFT finished it. No distortion of lower symmetry was looked for, except any that an order of spins or orbitals brings, so the crystal may be unstable against one.", "The hull is built from a list of measured and predicted phases of these elements, in the same method. Most of those were relaxed by a learned potential and then loosely by DFT, which in a few left the potential's cell as it was.", "A label such as F1 counts that element's sites, in the structure's order.", "The formation energy is relative to bcc Li, tetragonal In and F₂ molecules.", "The gap of a halide in r²SCAN is typically 25 to 35% too narrow, by our tests."], "structure": {"cell": {"a": 4.759, "b": 11.683, "c": 4.977}, "sites": [["Li", "4c", 0, 0.0551, 0.25], ["In", "4c", 0, 0.3322, 0.25], ["F", "8d", 0.2273, 0.1916, 0.0833], ["F", "8d", 0.2362, 0.0561, 0.5676]], "relaxed_in": "r²SCAN", "before_relaxation": {"source": "a measured one from the Crystallography Open Database", "space_group": "Pbcn", "cell": {"a": 4.752, "b": 11.721, "c": 4.971}, "sites": [["Li", "4c", 0, 0.0561, 0.25], ["In", "4c", 0, 0.3311, 0.25], ["F", "8d", 0.2272, 0.1928, 0.0801], ["F", "8d", 0.238, 0.0577, 0.5692]]}}, "values": {"formation_energy_eV_per_atom": -2.95, "energy_above_hull_meV_per_atom": 0, "cohesive_energy_eV_per_atom": 4.2, "band_gap_eV": 5.18, "gap_is_direct": true, "least_direct_gap_eV": 5.18, "density_g_per_cm3": 4.75, "volume_Å3_per_atom": 11.53, "magnetic_order": "none", "dimensions_of_bonding": 3, "is_polar": false, "nearest_neighbours_Å": {"Li–F": 1.94, "In–F": 2.03}, "neighbours": {"Li": "6 F (4 at 1.94 and 2 at 2.10 Å) [LiF₆ octahedron, angles 81 to 96°]", "In": "6 F (2 at 2.03, 2 at 2.12 and 2 at 2.13 Å) [InF₆ octahedron, angles 79 to 100°]", "F1": "1 Li at 2.10 Å and 2 In at 2.12 and 2.13 Å", "F2": "2 Li at 1.94 Å and 1 In at 2.03 Å"}, "shortest_distances_of_other_pairs_Å": {"Li–Li": 2.8, "Li–In": 3.24, "In–In": 3.94}, "lowest_mixture_of_other_formulas": [{"formula": "InF3", "space_group": "R-3c", "share_of_atoms": 0.667, "formation_energy_eV_per_atom": -2.804, "structure_is_from": "the Materials Project"}, {"formula": "LiF", "space_group": "Fm-3m", "share_of_atoms": 0.333, "formation_energy_eV_per_atom": -3.171, "structure_is_from": "the Materials Project"}], "energy_above_that_mixture_meV_per_atom": -23}, "measured": ["Measured at an unlisted temperature: a = 4.752 Å, b = 11.721 Å and c = 4.971 Å (Gravereau et al., Acta Crystallographica C, 1992; COD 2000863). The relaxed volume is 0.1% smaller. In the measured cell, the relaxed fractional coordinates put every atom within 0.03 Å of its measured place.", "Measured: volume 11.54 Å³/atom (diffraction)."], "notes_on_the_results": {"notes": ["Through its 6 F, Li shares edges with 2 Li and 1 In, and corners with 6 In. Through its 6 F, In shares an edge with 1 Li, and corners with 6 Li and 4 In (In–F–In 136°).", "Another structure of this formula, one from our own calculations in space group I4_1/a, lies 3 meV per atom below the crystal, which counts as a tie, and its volume is about 5% smaller.", "The relaxed crystal is itself among the listed phases, one from the Materials Project, and the Materials Project or the COD lists a sample in its space group.", "No moments survive from a start with parallel spins.", "The band gap is direct, at Γ."]}, "run_times": {"relaxation_and_ground_state": ["r²SCAN single point, 2 runs (24 atoms): 19 s (32 k-points, spin-polarised) and 22 s (128 k-points) on 4 vCPUs (AMD EPYC).", "r²SCAN relaxation (24 atoms, 32 k-points, 5 steps): 9 s on 16 vCPUs (AMD EPYC).", "r²SCAN single point with band energies (24 atoms, 32 k-points, bands at 75 k-points): 9 s on 16 vCPUs (AMD EPYC).", "r²SCAN single point with band energies (24 atoms, 32 k-points, bands at 4 k-points): 12 s on 4 vCPUs (AMD EPYC).", "Together these used 8.3 vCPU-minutes."]}}